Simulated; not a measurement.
{"title": "Diffusion of Au through Ta₂AlC, by Al vacancies", "series": ["Au in conducting carbides, on a metal's site", "Guests in Ta₂AlC, on the Al site"], "method": "Plane-wave PAW DFT in our DFT code, in a neutral periodic cell of the ideal crystal, of fixed size, at 0 K, with no zero-point energy or spin–orbit coupling. The learned potential PET-OMat-S 1.0 proposed starting structures, and gives none of the values. r²SCAN relaxed them with quicker settings: a 2×2×2 k-mesh, a smearing of 0.2 eV, coarser grids, larger cores for a host's late metals, and plane waves that fade out around 390 eV. r²SCAN's energies are single points at those structures, on a 6×6×5 mesh (interpolated from a coarser one) with that cutoff at 450 eV and a search for lower electronic and magnetic states, and are extrapolated from a smearing of 0.1 eV to none. PBEsol, RPBE and optB86b-vdW gave single points on the coarse mesh, with spin only where r²SCAN has moments and with those structures stretched to each one's own lattice, and take r²SCAN's correction for the mesh. Tantalum has 13 valence electrons.", "search": "The potential found 10 forms and tried 41 paths between them. r²SCAN then made 11 relaxations, screened the saddles that could matter by single points, and made 5 climbing-image elastic bands, from bent starts. No saddle's vibrations were calculated. The search allows one vacancy, within 6.1 Å of the guest, and at most one host atom on a wrong site, so it leaves out clusters of vacancies. This is diffusion through the perfect lattice, while in a real film grain boundaries are often much faster.", "definitions": "The migration barrier is the highest saddle of the lowest path found on which the guest can travel without end, over the defect's lowest form. The pair has to travel as a whole, so the vacancy must also get round the guest, or leave it and come back. A binding energy is positive where the two attract. The activation energies are the highest saddle over the lone guest on its site, with and without the cost of making the vacancy, and hold at low temperature while few guests are paired. But where a vacancy costs less than the binding energy, most guests on these sites are paired in equilibrium, so the one with equilibrium vacancies counts from the pair, and equals the migration barrier. Clusters aren't allowed for. A guest that prefers another sort of site has to pay that difference too. A removed host atom joins its own pure element (body-centred cubic Ta; face-centred cubic Al; diamond), so energies for different sites aren't for one equilibrium. A relaxation volume is by how much the defect would swell the crystal at a fixed shape (which the bulk modulus also assumes), and directions are on the conventional cell's three axes.", "known_errors": "Against measurements, the main method's activation energies with equilibrium vacancies, taken at a pure element's chemical potential or midway between the two and not at these records' narrower limits, were 51% off on average (2.25 eV, and at worst 101% too high, for Mo in MoSi₂) for 10 cases in TiC, ZrC, NbC, NiAl, MoSi₂, TiSi₂, CoSi₂ and TiN, and 9 were too high. That misses our mark for the values. The other functionals erred alike. The cell's size and the search's limits explain a part. The rest, which wasn't tested, is probably that real samples are off stoichiometry, and diffuse by clusters of defects or along boundaries. So diffusion in a real film may be many decades faster. The barrier wasn't checked apart from the other terms. In tests, a final mesh 1.6 times as dense moved 9 barriers by 0.01 eV on average (0.4% of their size, and 0.03 eV at most), and 21 vacancies' formation energies by 0.03 eV on average (1.4% of their size, and 0.13 eV at most). Cells of twice the size moved 14 barriers by 0.09 eV on average (3.0% of their size, and 0.39 eV at most), and 12 vacancies' formation energies by 0.07 eV on average (2.3% of their size, and 0.29 eV at most). VASP in our DFT code's place moved 7 barriers by 0.01 eV on average (0.3% of their size, and 0.02 eV at most), and 4 vacancies' formation energies by 0.01 eV on average (0.3% of their size, and 0.02 eV at most). The search can miss a lower path or form. Of 53 routes that a test searched again, twice as hard and with other potentials, 4 ended with a saddle or a resting form over 0.1 eV lower, and 2 with one that much higher, by up to 23% of the barrier. Binding energies are less sure in proportion. The denser mesh moved 7 of them by 0.03 eV on average (9% of their size, and 0.06 eV at most), and the larger cells moved 10 by 0.04 eV (10%, and 0.14 eV at most).", "host": {"name": "Ta₂AlC", "structure": "layered MAX phase", "space_group": "P6_3/mmc (194)", "r²SCAN lattice constants, Å": [3.076, 3.076, 13.93], "r²SCAN bulk modulus, GPa": 205, "supercell": "128 sites, at least 12.3 Å from their images", "formation energy, eV per atom": {"r²SCAN": -0.62, "PBEsol": -0.58, "RPBE": -0.56, "optB86b-vdW": -0.57}}, "values": {"migration barrier, eV": {"r²SCAN": 0.63, "PBEsol": 0.66, "RPBE": 0.61, "optB86b-vdW": 0.62}, "vacancy's formation energy, eV": {"against pure Al": {"r²SCAN": 2.94, "PBEsol": 3.01, "RPBE": 2.71, "optB86b-vdW": 2.92}}, "activation energy with equilibrium vacancies, eV": {"against pure Al": {"r²SCAN": 3.69, "PBEsol": 3.76, "RPBE": 3.41, "optB86b-vdW": 3.63}}, "binding energy of the lowest pair, eV": {"r²SCAN": -0.12, "PBEsol": -0.09, "RPBE": -0.09, "optB86b-vdW": -0.1}, "activation energy at a fixed concentration of vacancies, eV": {"r²SCAN": 0.74, "PBEsol": 0.75, "RPBE": 0.7, "optB86b-vdW": 0.72}, "r²SCAN binding energy of a pair 5.33 Å apart, eV": -0.12, "the path's highest hop that moves the guest": {"in which": "the guest moves 1.46 Å", "its top over the lowest pair, eV": {"r²SCAN": 0.42, "PBEsol": 0.5, "RPBE": 0.44, "optB86b-vdW": 0.47}}, "directions": "That barrier is for travel within the (0 0 1) plane or any equivalent. No way in all three dimensions was established. A vacancy that goes further than 6.1 Å from the guest wasn't tried, and might open more directions at that barrier.", "agreement": "r²SCAN, PBEsol, RPBE and optB86b-vdW put the migration barrier from 0.61 to 0.66 eV, a spread of 8% of r²SCAN's value."}, "rates": {"about": "Each is log₁₀ of a rate in s⁻¹, as ν exp(−E/kT) with that functional's energy. ν is 3.6 THz, the frequency in a sine-shaped well of the limiting hop's r²SCAN height, length and mass. That leaves out the entropy and the number of equivalent hops, which can add two or more decades, and an error of 0.1 eV is 0.75 decades at 400 °C.", "one pair's passages over the highest saddle": {"100 °C": {"r²SCAN": 4.1, "PBEsol": 3.7, "RPBE": 4.4, "optB86b-vdW": 4.2}, "400 °C": {"r²SCAN": 7.9, "PBEsol": 7.6, "RPBE": 8.0, "optB86b-vdW": 7.9}, "800 °C": {"r²SCAN": 9.6, "PBEsol": 9.5, "RPBE": 9.7, "optB86b-vdW": 9.7}}}, "the lowest form, in r²SCAN": {"form": "The guest is on a site of Al, 0.05 Å from its centre. Empty site: Al (5.3 Å from the guest).", "guest's nearest atoms' distances, Å": {"Ta": [2.87, 2.87, 2.88, 2.88, 2.91, 2.91], "Al": [2.98, 3.04, 3.04, 3.05, 3.07, 3.09]}, "guest's moment, μB": 0.0, "relaxation volume, Å³": 2.5, "atoms around the guest (x y z from it, Å)": "Ta -1.54 0.84 2.27; Ta -1.54 0.84 -2.27; Ta 1.56 0.84 -2.27; Ta 1.56 0.84 2.27; Ta 0.02 -1.83 2.26; Ta 0.02 -1.84 -2.26; Al 1.53 2.56 0.00; Al -1.59 2.59 0.00; Al -1.48 -2.66 0.00; Al 3.05 -0.03 0.00; Al -3.07 0.02 0.00; Al 1.51 -2.69 0.00"}, "the highest saddle, in r²SCAN": {"on a hop in which": "an atom of Al moves 2.92 Å", "that atom's nearest atoms' distances, Å": {"Al": [2.55, 2.89], "Ta": [2.66, 2.66, 3.0, 3.01, 3.03, 3.03]}, "guest's nearest atoms' distances, Å": {"Ta": [2.84, 2.84, 2.87, 2.87, 2.91, 2.92], "Al": [2.92, 2.99, 3.07, 3.08, 3.12]}, "guest's moment, μB": 0.0, "relaxation volume, Å³": 4.5, "atoms around the guest (x y z from it, Å)": "Ta -1.50 0.84 -2.27; Ta -1.50 0.84 2.27; Ta 1.61 0.85 -2.22; Ta 1.61 0.85 2.22; Ta 0.04 -1.85 2.25; Ta 0.04 -1.85 -2.25; Al -1.39 2.58 0.00; Al -2.99 -0.02 0.00; Al 3.06 -0.31 0.00; Al -1.47 -2.71 0.00; Al 1.51 -2.73 0.00"}, "path": {"about": "Energies here are r²SCAN's with the quicker settings, over form A, which is the lowest with the final ones. These hops can be repeated without end, and each round advances the guest by 2.66 Å along [1 2 0] on average.", "forms": {"A": {"energy, eV": 0.0, "form": "The guest is on a site of Al, 0.05 Å from its centre. Empty site: Al (5.3 Å from the guest)."}, "B": {"energy, eV": 0.04, "form": "The guest is on a site of Al, 0.13 Å from its centre. Empty site: Al (3.0 Å from the guest)."}, "C": {"energy, eV": 0.41, "form": "The guest lies off the sites, 1.58 Å from the nearest. Empty sites: Al (1.6 Å from the guest), Al (1.6 Å from the guest)."}}, "hops": [{"from": "A", "to": "B", "in which": "an atom of Al moves 2.92 Å", "top, eV": 0.64}, {"from": "B", "to": "C", "in which": "the guest moves 1.46 Å", "top, eV": 0.41}, {"from": "C", "to": "B", "in which": "the guest moves 1.46 Å", "top, eV": 0.41}, {"from": "B", "to": "B", "in which": "an atom of Al moves 2.85 Å", "top, eV": 0.52}, {"from": "B", "to": "A", "in which": "an atom of Al moves 2.92 Å", "top, eV": 0.64}]}, "run_times": ["r²SCAN relaxation of the perfect supercell, in our DFT code (128 atoms): 80 s on 16 vCPUs (AMD EPYC).", "r²SCAN single points at the full cutoff, on the fine mesh with a search for lower electronic states, and on the coarse mesh, in our DFT code, 2 runs (127 to 128 atoms): 339 to 433 s each on 32 vCPUs (AMD EPYC).", "single points in PBEsol, RPBE, optB86b-vdW, in our DFT code, 2 runs (127 to 128 atoms): 121 to 212 s each on 8 vCPUs (AMD EPYC).", "relaxations of a reference crystal or molecule in each functional, in our DFT code, 10 runs (1 to 8 atoms): 5 to 43 s each on 8 vCPUs (AMD EPYC, Intel Xeon).", "a search for forms and paths with the learned potential PET-OMat-S 1.0, which only proposes structures (127 atoms): 502 s on 8 vCPUs (AMD EPYC).", "a stretch of the search for the lowest path, which is many r²SCAN relaxations and elastic bands, in our DFT code (127 atoms): 119 s on one H100.", "r²SCAN single points at the full cutoff, on the fine mesh with a search for lower electronic states, and on the coarse mesh, in our DFT code, 7 runs (127 to 128 atoms): 34 to 61 s each on one H100.", "single points in PBEsol, RPBE, optB86b-vdW, in our DFT code, 2 runs (127 to 128 atoms): 11 to 42 s each on one H100.", "a search for single sites' forms with the learned potential PET-OMat-S 1.0, which only proposes structures, 2 runs (127 to 128 atoms): 79 to 206 s each on 4 vCPUs (AMD EPYC).", "r²SCAN relaxations of one site, in our DFT code, 2 runs (127 to 128 atoms): 123 to 257 s each on 8 vCPUs (AMD EPYC, AMD EPYC 9755)."]}